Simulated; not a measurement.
{"material": "amorphous Sn₇₁Ga₂₉ oxide", "nominal_atomic_percent": {"Ga": 10.16, "O": 64.97, "Sn": 24.87}, "how_its_cells_were_made": "The learned potential PET-MAD-S 1.6 cooled 6 melts of about 99 atoms (starting temperature 3200 to 3700 K) at 71 to 730 K/ps, with its pressure corrected to DFT's, to 45% of their starting temperature, and then to 300 K in a few ps. VASP, in r²SCAN+rVV10 without spin, then relaxed each glass's atoms and volume at 0 K. Springs kept the hot anions from pairing. So fast a quench leaves more disorder than a real glass has, and the composition may really crystallise or unmix.", "cells": 6, "density": {"method": "The volume that VASP's r²SCAN+rVV10 gave after the learned potential's quench.", "known_error": "It was 4% from the measured density (root mean square) in 45 oxide glasses and dense films.", "g_per_cm3": 6.23}, "thermal_conductivity": {"method": "Calculated by the harmonic theory of Allen and Feldman, in r²SCAN+rVV10 without spin, by our plane-wave PAW DFT code. That relaxed each cell's atoms again at its volume, to 0.003 eV/Å, and found its force constants by perturbation theory, at 500 eV and Γ. They were interpolated to 4×4×4 wavevectors, with the long-ranged forces of the Born charges. A mode's diffusivity sums its couplings to the others by the heat flux, and we gave that sum's delta function a Gaussian's standard deviation of 1.1 to 1.2 meV, which is four spacings of the lower half of the modes. The modes have Bose–Einstein statistics, and the structure is frozen at every temperature. Anharmonicity, the long free paths of sound waves, any electrons' heat and a film's interfaces are left out.", "known_error": "It usually reads low, and it failed its check on films. For about 55 bulk oxide glasses at room temperature, it gave a median 0.8 of the measured value, and 0.65 to 1.1 for eight in ten. About a quarter of those were measured as diffusivities, which we multiplied by our own heat capacities. For 19 oxide and nitride films the median was 0.8 too, but that range was 0.5 to 1.6, and it predicted the changes between one laboratory's films no better than assuming none. In–Zn and In–Ga–Zn oxides read 0.45 to 0.75, and no oxide of Hf or Zr could be checked. Other temperatures are nearly unchecked, and the cold values can be much lower still, as Si₃N₄'s was at 100 K.", "numerical_tests": "In tests on three to fourteen oxide cells each, other k-points, a higher cutoff or HSE06 moved the value at 300 K by under 2%. Twice the atoms moved Al₂O₃'s by 2%, and SiO₂'s by −1 ± 8%. VASP's force constants, with our own sum, agreed within 3% in two cells.", "at_300_k_w_per_m_k": 0.82, "its_standard_error_over_the_cells": 0.02, "by_cell_at_300_k_w_per_m_k": {"1": 0.808, "2": 0.811, "3": 0.759, "4": 0.794, "5": 0.855, "6": 0.892}, "thermal_diffusivity_at_300_k_mm2_per_s": 0.331, "by_temperature_w_per_m_k": {"100 K": 0.44, "150 K": 0.59, "200 K": 0.694, "250 K": 0.768, "300 K": 0.82, "400 K": 0.884, "500 K": 0.919, "600 K": 0.94}}, "minimum_thermal_conductivity": {"method": "Cahill and Pohl's formula, for comparison, with the speeds of sound from Voigt's averages of VASP's r²SCAN+rVV10 elastic constants. For those a learned potential proposed how the ions follow a strain.", "known_error": "For about 75 oxides and nitrides, the value at 300 K was a median 1.0 times the measured one, and 0.7 to 1.6 for eight in ten. Such cells' Young's moduli average about a fifth under the measured ones, so the speeds are probably a tenth low.", "longitudinal_and_transverse_speeds_km_per_s": [5.46, 2.77], "at_300_k_w_per_m_k": 0.99, "at_high_temperature_w_per_m_k": 1.1}, "thermodynamics": {"method": "Our harmonic sums over the same r²SCAN+rVV10 modes of our DFT code, at constant volume.", "known_error": "They weren't checked against measurements. They leave out anharmonicity, expansion, the glass transition and the configurational entropy.", "heat_capacity_j_per_g_k": {"100 K": 0.163, "150 K": 0.246, "200 K": 0.311, "250 K": 0.361, "300 K": 0.397, "400 K": 0.444, "500 K": 0.471, "600 K": 0.488}, "vibrational_entropy_at_300_k_j_per_k_and_mole_of_atoms": 19.4, "zero_point_energy_mev_per_atom": 69.6}, "vibrations": {"method": "Our sums over the same harmonic r²SCAN+rVV10 modes and Allen–Feldman diffusivities of our DFT code, with the cells pooled. A participation ratio is 1 where all atoms share a mode's energy equally.", "known_error": "They weren't checked against measurements. In four cells of various glasses, VASP's wavenumbers agreed within about 5 cm⁻¹ (root mean square). So small a cell describes the lowest band poorly, and overstates a localised mode's participation ratio.", "columns": ["per cent of the modes", "their mean diffusivity in mm²/s", "per cent of the conductivity at 300 K", "their mean participation ratio at Γ", "per cent of the infrared intensity at Γ, by the Born charges of every cell"], "by_wavenumber_per_cm": {"0 to 50": [1.2, 1.103, 5.4, 0.14, 0.2], "50 to 100": [6.8, 0.565, 15.3, 0.28, 0.8], "100 to 150": [9.8, 0.445, 17.1, 0.32, 1.8], "150 to 200": [9.5, 0.406, 14.6, 0.38, 3.8], "200 to 250": [9.2, 0.332, 11.2, 0.4, 5.7], "250 to 300": [8.5, 0.277, 8.2, 0.39, 8.2], "300 to 350": [7.0, 0.219, 5.1, 0.35, 9.1], "350 to 400": [5.4, 0.192, 3.2, 0.27, 8.3], "400 to 450": [5.8, 0.215, 3.6, 0.25, 10.3], "450 to 500": [5.9, 0.25, 4.0, 0.27, 11.2], "500 to 550": [6.0, 0.254, 3.7, 0.27, 11.8], "550 to 600": [5.8, 0.242, 3.1, 0.25, 9.7], "600 to 650": [4.9, 0.233, 2.3, 0.23, 6.8], "650 to 700": [4.7, 0.202, 1.7, 0.19, 4.8], "700 to 750": [4.0, 0.147, 0.9, 0.14, 3.2], "750 to 800": [3.5, 0.085, 0.4, 0.08, 2.4], "800 to 850": [1.4, 0.036, 0.1, 0.04, 1.0], "850 to 900": [0.5, 0.025, 0.0, 0.02, 0.5], "950 to 1000": [0.1, 0.01, 0.0, 0.01, 0.1]}}, "dielectric_response": {"method": "Perturbation theory in r²SCAN+rVV10 by our DFT code, on a shifted 2×2×2 mesh, with the ions' part from the harmonic modes at Γ. One soft mode can dominate that part in a cell, so these are medians over every cell.", "known_error": "These weren't themselves checked against measurements. In 356 oxide cells both constants were a median 2% above those of a method in VASP, whose static constant erred by about 25% against measured oxides. That one was 1.6 to 1.8 times too high for five of nine films with much La or Zr, and only 0.4 to 0.6 of the four highest measured constants, those of Nb₂O₅, SrTa₂O₆, LaLuO₃ and a bismuth borate.", "electronic_dielectric_constant": 4.14, "static_dielectric_constant": 14.1, "mean_born_charges_e": {"Ga": 3.09, "O": -2.05, "Sn": 4.1}}, "notes_on_the_results": {"remarks": ["1 of the 6 melts showed Bragg peaks at first, and ended amorphous only when cooled again, faster."]}, "run_times": ["r²SCAN+rVV10 relaxation, perturbation theory with a field and Allen–Feldman sums in our DFT code, 6 runs (97 to 100 atoms): 556 to 780 s each on 16 vCPUs (AMD EPYC, Intel Xeon)."]}